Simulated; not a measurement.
{"formula": "BaGe2As2", "space_group": "P4_2mc", "property": "point defect", "of": {"defect": "S on As's site"}, "method": {"name": "DD-RSH-CAM supercell at one k-point, with the atoms held where r²SCAN+rVV10 left them after a search in PBEsol, and corrected for its size", "program": "VASP 6.6.1, with our DFT code for the band gap and the permittivities, and pydefect 0.10.1 for the correction", "known_error": "Seventeen donors' levels were 0.19 eV from measured ones on average, but the six deeper than 0.1 eV were 0.4 off and the worst 1.7."}, "notes": ["Charges from +3 to −1 were calculated, in a supercell of 60 atoms whose images lie 11.1 Å apart. There, at one mean-value k-point, away from Γ, VASP relaxed 13 defect structures with PBEsol, and then, with r²SCAN+rVV10, the best at each charge that the defect held. A relaxation stops, often at its first step in the second functional, once it is predicted to gain under 4 meV more in the first or 8 meV in the second, and that gain is counted. One that runs out of steps may have up to 50 meV left. The size correction (after Kumagai and Oba) uses a static permittivity of 17 to 21 by axis.", "Only the nearest neighbours are listed, so longer bonds may be left out.", "A shallow level's depth isn't the hybrid's own, since the model takes its mass and permittivity from the study in r²SCAN."], "caution": "Some of these results are doubtful; see the notes after them.", "structure": {"cell": {"a": 7.815, "c": 8.663}, "sites": [["Ba", "2a", 0, 0, 0], ["Ba", "2c", 0, 0.5, 0.023], ["Ge", "4e", 0.1633, 0.5, 0.6076], ["Ge", "4e", 0.3346, 0.5, 0.3673], ["As", "8f", 0.2307, 0.2457, 0.7555]], "relaxed_in": "r²SCAN+rVV10", "starting_structure": "a measured one from the Crystallography Open Database"}, "values": {"host_band_gap_eV": 0.65, "stable_charges": [1, 0], "transition_levels": [{"charges": "+1/0", "above_valence_band_eV": 0.63, "below_conduction_band_eV": 0.01, "kind": "shallow donor"}]}, "ground_state": {"method": "r²SCAN+rVV10", "program": "our DFT code", "energy_above_hull_meV_per_atom": 0, "magnetic_order": "none"}, "notes_on_the_results": {"notes": ["VASP then ran DD-RSH-CAM on three of the defect's structures and on the perfect cell, with the atoms held. Those are the states that were stable in r²SCAN or might become so, and the hybrid hasn't tested any other charge. The valence-band top is the perfect cell's highest level, moved by r²SCAN's step from its k-point to the true top, and the gap of 0.6 eV is DD-RSH-CAM's by our DFT code. DD-RSH-CAM's share of exact exchange falls from 100% at short range to 8% at long range, which is the inverse of the crystal's electronic permittivity, and is half way between at 0.4 Å.", "As the Fermi level rises through the gap, the defect's charge goes from +1 to 0. (+1/0) is shallow: no deeper state of its electron was found, and a hydrogen-like model with a calculated band mass of 0.3 free-electron masses binds it by roughly 0.011 eV. No negative state was found to be stable in the gap (though the crossing (+1/−1) lies only 0.14 eV inside the conduction band).", "Counting from the valence-band top, the study from r²SCAN+rVV10's energies, in HSE06's gap of 0.7 eV, has (+1/0) shallow, about 0.011 eV from the conduction-band bottom by a hydrogen-like model.", "At a charge of +1, it has 2 Ge at 2.36 Å, where As had 2 Ge at 2.42 Å.", "In DD-RSH-CAM some of the charge is in a band at a charge of 0, so that state is left out.", "At a charge of −1 the extra electrons spread widely from each of the search's usual starting structures that settled in PBEsol, whose conduction band lies too low. So three distorted starting structures were relaxed again at a k-point where that band lies 0.44 eV higher. The lowest structure that kept those electrons localised was relaxed in r²SCAN+rVV10 at the usual k-point, and kept them there too.", "These further numbers aren't settled. A state at a charge of 0 isn't counted, since some of the charge is in a band. If it is counted, then by DD-RSH-CAM's own states, at +1, 0 and −1, (+1/0) lies 0.10 eV below the conduction-band bottom. The energy of so spread an electron depends on the cell. At its one k-point, the perfect crystal's lowest empty level lies 0.13 eV above the conduction-band bottom, and the electron gains up to 0.13 eV by exchange with itself.", "The remaining notes are on the crystal's structure and ground state.", "In r²SCAN+rVV10, a gap as narrow as this crystal's is often half the real one, or less."]}, "run_times": {"this_property": ["Our DFT code, r²SCAN DFPT permittivity and Born charges with their ground state (20 atoms, 5×5×5 k-mesh, further k-points of its own for the field's response): 3.7 min on 16 vCPUs (AMD EPYC).", "Our DFT code, RPA@r²SCAN dielectric matrix at one q-point with its ground state (20 atoms, 1 k-point, 2,207 empty bands, 100 eV screening cutoff): 59 s on 16 vCPUs (AMD EPYC).", "Our DFT code, DD-RSH-CAM single point (20 atoms, 32 k-points): 2.8 min on 32 vCPUs (Intel Xeon).", "Our DFT code, DD-RSH-CAM's screened stand-in single point with band energies (20 atoms, 32 k-points, bands at 1 k-point): 3.0 min on 32 vCPUs (AMD EPYC).", "Our DFT code, r²SCAN single point, 2 runs (20 atoms): 18 s (3×3×3 k-mesh) and 43 s (5×5×5 k-mesh) on 4 vCPUs (AMD EPYC).", "Our DFT code, r²SCAN single point with band energies, 2 runs (20 atoms, 48 k-points): 18 s (bands at 16 k-points) and 30 s (bands at 46 k-points) on 16 vCPUs (AMD EPYC).", "Our DFT code, r²SCAN single point with band energies (20 atoms, 32 k-points, bands at 4 k-points): 26 s on 4 vCPUs (AMD EPYC).", "Our DFT code, HSE06 single point with band energies (20 atoms, 32 k-points, bands at 1 k-point): 2.2 min on 32 vCPUs (AMD EPYC).", "Our DFT code, r²SCAN DFPT Γ-point phonons, permittivity and Born charges with their ground state (20 atoms, 5×5×5 k-mesh, further k-points of its own for the field's response): 7.5 min on 16 vCPUs (AMD EPYC).", "pydefect, finite-size charge corrections, 15 runs: 2 to 3 s each on 4 vCPUs, summing to 37 s.", "Its runs, timed or not, include those on the perfect crystal, and the semilocal search for the defect's structures."]}}